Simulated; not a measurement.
{"formula": "BaMo2O2(P2O7)2", "space_group": "P2_1/c", "property": "relaxed structure and formation energy", "method": {"name": "r²SCAN+U (U = 2.7 eV on Mo)", "program": "dft", "known_error": "On oxides and halides with a U in our tests, it missed measured formation enthalpies by 0.03 eV per atom and volumes by 1% on average. Its competing phases and elements may have used any of our builds. Put on one zero, their energies agreed within 0.13 meV per atom in nine of ten, but about one magnetic run in fifty ended in another state."}, "notes": ["A learned potential took the relaxation's first steps, and DFT finished it. No distortion of lower symmetry was looked for, except any that an order of spins or orbitals brings, so the crystal may be unstable against one.", "The hull is built from a list of measured and predicted phases of these elements, in the same method. Most of those were relaxed by a learned potential and then loosely by DFT, which in a few left the potential's cell as it was.", "The energies of the metals with a U, and of O₂, F₂ and Cl₂, each have a shift that is fitted to measured formation enthalpies.", "A label such as P1 counts that element's sites, in the structure's order.", "The formation energy is relative to bcc Ba, Mo's fitted energy, black P (measured enthalpies usually start from red P or else from white P, which lies higher) and O₂'s fitted energy.", "The relaxed crystal is itself among the listed phases, one from the Materials Project.", "The gap in r²SCAN+U may be too narrow, but a U on Mo or W can also open a gap in a crystal that is really a metal.", "r²SCAN+U can choose the wrong magnetic order, or give one to a crystal that really has none.", "A U can give moments to a compound with one d electron that really has none, as it does the metal SrVO₃, and VO₂, whose ions really pair."], "caution": "Some of these results are doubtful; see the notes after them.", "structure": {"cell": {"a": 8.039, "b": 7.931, "c": 12.33, "beta": 128.98}, "sites": [["Ba", "2a", 0, 0, 0], ["Mo", "4e", 0.3845, 0.2226, 0.8386], ["P", "4e", 0.0355, 0.6022, 0.2108], ["P", "4e", 0.3455, 0.091, 0.567], ["O", "4e", 0.0889, 0.1437, 0.2361], ["O", "4e", 0.1114, 0.7484, 0.178], ["O", "4e", 0.139, -0.001, 0.4356], ["O", "4e", 0.2052, 0.0279, 0.8113], ["O", "4e", 0.2782, 0.1939, 0.6391], ["O", "4e", 0.3806, 0.6235, 0.5803], ["O", "4e", 0.4245, 0.2118, 0.5124], ["O", "4e", 0.4954, 0.0445, 0.3366]], "relaxed_in": "r²SCAN+U (U = 2.7 eV on Mo)", "before_relaxation": {"source": "a calculated one from the Materials Project", "space_group": "P2_1/c", "cell": {"a": 8.023, "b": 7.928, "c": 12.316, "beta": 129.04}, "sites": [["Ba", "2a", 0, 0, 0], ["Mo", "4e", 0.3844, 0.2234, 0.8384], ["P", "4e", 0.0367, 0.6021, 0.2113], ["P", "4e", 0.346, 0.0916, 0.5672], ["O", "4e", 0.0878, 0.1435, 0.2359], ["O", "4e", 0.1146, 0.7479, 0.1798], ["O", "4e", 0.1385, 0.0007, 0.436], ["O", "4e", 0.2051, 0.0291, 0.8105], ["O", "4e", 0.28, 0.1948, 0.6397], ["O", "4e", 0.3815, 0.6235, 0.5797], ["O", "4e", 0.4246, 0.2115, 0.512], ["O", "4e", 0.4953, 0.0441, 0.3369]]}}, "values": {"formation_energy_eV_per_atom": -2.487, "energy_above_hull_meV_per_atom": 0, "band_gap_eV": 2.7, "gap_is_direct": true, "least_direct_gap_eV": 2.7, "density_g_per_cm3": 3.85, "volume_Å3_per_atom": 13.28, "magnetic_order": "antiferromagnetic", "kind_of_order_is_decided_in_this_method": true, "net_moment_μB_per_formula_unit": 0.0, "dimensions_of_bonding": 3, "is_polar": false, "nearest_neighbours_Å": {"P–O": 1.48, "Mo–O": 1.68, "Ba–O": 2.67}, "neighbours": {"Ba": "8 O at 2.67 to 3.00 Å [distorted BaO₈ cube; 4 more O at 3.52 to 3.61 Å]", "Mo": "6 O (1 at 1.68 and 5 at 1.99 to 2.14 Å) [MoO₆ octahedron, uneven bonds, angles 82 to 99°]", "P1 and P2": "4 O at 1.48 to 1.65 Å", "O1 and O5": "1 P at 1.53 to 1.54 Å, 1 Mo at 2.05 to 2.14 Å (P–O–Mo 129 to 136°) and 1 Ba at 2.77 to 3.00 Å", "O2": "1 P at 1.48 Å and 1 Ba at 2.67 Å", "O3": "2 P at 1.59 and 1.65 Å (121° apart)", "O4, O7 and O8": "1 P at 1.51 to 1.53 Å and 1 Mo at 1.99 to 2.06 Å (P–O–Mo 142 to 147°)", "O6": "1 Mo at 1.68 Å and 1 Ba at 2.74 Å"}, "shortest_distances_of_other_pairs_Å": {"Ba–Mo": 3.95}, "lowest_mixture_of_other_formulas": [{"formula": "MoO(PO4)", "space_group": "P4/n", "share_of_atoms": 0.609, "formation_energy_eV_per_atom": -2.251, "structure_is_from": "the Materials Project"}, {"formula": "BaP2O6", "space_group": "P2_1/c", "share_of_atoms": 0.391, "formation_energy_eV_per_atom": -2.836, "structure_is_from": "the Materials Project"}], "energy_above_that_mixture_meV_per_atom": -7}, "measured": ["Measured: volume 13.17 Å³/atom (diffraction)."], "notes_on_the_results": {"notes": ["Through its 8 O, Ba shares edges with 2 Mo, and corners with 2 Mo and 6 P. Through its 6 O, Mo shares an edge with 1 Ba, and corners with 1 Ba and 5 P. Through its 4 O, P1 shares corners with 2 Ba, 2 Mo and 1 P (P–O–P 121°). Through its 4 O, P2 shares corners with 1 Ba, 3 Mo and 1 P (P–O–P 121°).", "Another structure of this formula, a measured one (COD 1001448) in space group P2_1/c too but with its atoms arranged differently, lies 6 meV per atom above the crystal.", "Occupations of the d shells' natural orbitals, out of 1 for each spin, with U = 2.7 eV on Mo: Mo, majority 0.97, 0.41, 0.37 × 2, 0.31 and minority 0.38, 0.32, 0.31, 0.29, 0.16.", "The electrons with a U may settle in several states, and this is the lowest that a search found in this cell.", "The band gap is direct, at the zone-boundary point k = (0, 0, 0.5). The conduction bands are as low at the zone-boundary point k = (0.5, 0, 0), to within 0.01 eV. Here k is in the reciprocal axes of the conventional cell."]}, "run_times": {"relaxation_and_ground_state": ["The learned potential PET-MAD, first guess at the structure, which DFT may not use (46 atoms): 16 s on 4 vCPUs (Intel Xeon).", "r²SCAN+U single point, 22 runs: from 10 s (46 atoms, 3×3×3 k-mesh, light settings) to 99 s (46 atoms, 72 k-points, spin-polarised) on 16 vCPUs, summing to 10 min.", "r²SCAN+U search for the lowest filling of the orbitals, 2 runs (46 atoms, 4 k-points, spin-polarised, light settings): 44 s to 2.4 min each on 4 vCPUs (AMD EPYC).", "r²SCAN+U relaxation (46 atoms, 3×3×3 k-mesh, spin-polarised, 7 steps): 41 s on 16 vCPUs (AMD EPYC).", "r²SCAN+U single point with band energies, 2 runs (46 atoms, 72 k-points, spin-polarised): 2.2 min (bands at 44 k-points) and 2.6 min (bands at 70 k-points) on 16 vCPUs (AMD EPYC).", "Together these used 4.4 vCPU-hours."]}}